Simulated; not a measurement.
{"formula": "TlNi3O6", "space_group": "C2/m", "property": "orbital make-up of the electronic states", "method": {"name": "r²SCAN+U (U = 2.4 eV on Ni), with Löwdin's projections of the states", "program": "our DFT code", "known_error": "In our tests on eleven compounds of Cr to Ni, VASP's U, which acts on other orbitals than our DFT code's, gave the d states 1 to 9 points more of the valence edge, in one made the lowest empty state another band's, and moved the d states' centre up by up to 0.4 eV and the anion's p down by up to 0.6 in the five where those were compared, while another choice of orbitals often changes a share by 10 to 60% of itself."}, "notes": ["Our DFT code projects the states on free atoms' orbitals, made orthogonal by Löwdin's method, and our own script averages over energy, so counts and shares are approximate.", "A shell's centre is the mean energy of the middle 80% of its filled states, over all its element's atoms, and its marks are the means around their 10% and 90% points. Its count includes its share of the bonds, so a formally empty shell has one too.", "What a shell has below the lowest energy that is counted, as in the 2s bands of N, O and F, is left out, so its count can be short.", "Energies are from the valence-band top, and states are counted down to −12 eV, or −17 for Tl 6s. A shell may have gaps between its marks, so its centre is a mean and needn't be a level. Weight in a distant band can pull a mark far out, and the centre too.", "The U lowers the filled states of the shell that it acts on and raises the empty ones, so these figures depend on its size.", "The shares of the highest filled and the lowest empty state are means over any states that are degenerate with them. Those within 0.3 eV can differ, since a flatter band nearby can outweigh that state.", "The rest of the states lies in shells that aren't named, such as most elements' outer s, or in no orbital, as between the atoms. Most metals' empty p shells aren't projected on, so their neighbours' counts and shares take in part of that weight.", "These states are calculated without spin–orbit coupling, which would split Tl 6p.", "The remaining notes are on the crystal's structure and ground state.", "In our tests on oxides, the gap in r²SCAN with a U missed measured ones by 0.5 eV on average, and was about as often too wide as too narrow.", "r²SCAN+U can choose the wrong magnetic order, or give one to a crystal that really has none."], "caution": "The crystal's structure or ground state is in some doubt; see the notes after the results.", "structure": {"cell": {"a": 4.965, "b": 8.728, "c": 5.62, "beta": 104.97}, "sites": [["Tl", "2a", 0, 0, 0], ["Ni", "2d", 0, 0.5, 0.5], ["Ni", "4h", 0, 0.1641, 0.5], ["O", "4i", 0.2072, 0, 0.708], ["O", "8j", 0.2298, 0.3429, 0.676]], "relaxed_in": "r²SCAN+U (U = 2.4 eV on Ni)", "starting_structure": "a calculated one, made by putting other elements into a structure from the Materials Project or the Crystallography Open Database and relaxing it with the learned potential PET-OMat"}, "values": {"filled_shells": {"Tl 6s": {"electrons_per_atom": 0.9, "centre_eV": -5.66, "lower_mark_eV": -7.6, "upper_mark_eV": -2.8}, "Tl 6p": {"electrons_per_atom": 0.6, "centre_eV": -4.14, "lower_mark_eV": -6.4, "upper_mark_eV": -1.3}, "Ni 3d": {"electrons_per_atom": 8.1, "centre_eV": -3.68, "lower_mark_eV": -6.1, "upper_mark_eV": -1.7}, "O 2p": {"electrons_per_atom": 4.9, "centre_eV": -3.6, "lower_mark_eV": -6.4, "upper_mark_eV": -1.3}}, "shares_within_0.3_eV_of_the_valence_band_top_percent": {"O 2p": 70, "Ni 3d": 26, "Tl 6p": 1, "the rest": 3}, "shares_within_0.3_eV_of_the_conduction_band_bottom_percent": {"O 2p": 53, "Ni 3d": 40, "Tl 6p": 3, "Tl 6s": 1, "the rest": 4}, "shares_of_the_highest_filled_state_percent": {"O 2p": 70, "Ni 3d": 28, "the rest": 2}, "shares_of_the_lowest_empty_state_percent": {"O 2p": 50, "Ni 3d": 39, "Tl 6s": 3, "Tl 6p": 2, "the rest": 6}, "other_spins_edge_below_the_valence_band_top_eV": 1.11, "other_spins_edge_above_the_conduction_band_bottom_eV": 0.66, "top_and_bottom_have_opposite_spins": false}, "ground_state": {"method": "r²SCAN+U", "program": "our DFT code", "energy_above_hull_meV_per_atom": 79, "magnetic_order": "ferromagnetic", "kind_of_order_is_decided_in_this_method": false}, "notes_on_the_results": {"notes": ["The remaining notes are on the crystal's structure and ground state.", "The magnetic order is undecided, since the lowest states are too close to rank with confidence.", "The gap depends on the order: in r²SCAN+U and on the same k-points, another state, with opposed spins and no net moment, has a gap that is 0.20 eV wider.", "The electrons with a U may settle in several states, and this is the lowest that a search found in this cell."]}, "run_times": {"this_property": ["Our DFT code, r²SCAN+U single point with density of states (10 atoms, 294 k-points, 1,690-point k-mesh for the density of states, spin-polarised): 58 s on 16 vCPUs (Intel Xeon)."]}}